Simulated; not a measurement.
{"material": "amorphous Si₈₁Al₁₉ oxynitride with 70% N", "family": "silicate glasses and oxynitrides", "design": {"base": "Si", "second": "Al", "second_percent": 19, "third": null, "third_percent": 0, "fourth": null, "fourth_percent": 0, "nitrogen": 70}, "nominal_atomic_percent": {"Al": 7.88, "N": 40.97, "O": 17.56, "Si": 33.59}, "method": "One cell of this glass, which learned potentials quenched from the melt and DFT then relaxed. One cell's values scatter about the glass's. Springs kept the hot anions from pairing. So fast a quench leaves more disorder than a real glass has, and the composition may really crystallise or unmix. VASP then calculated the cells in r²SCAN+rVV10 at one k-point, without spin. A cell counts as relaxed if no force is over 0.15 eV/Å. A learned potential proposes how the ions follow a strain or a field, and directions in which it slides are pinned. That can leave one cell's modulus a fifth too high. The moduli are Voigt's averages, an upper bound. Neighbours are counted within 1.32 times the cation's usual distance to its three nearest anions, and their means are over the cations. The mean bond length averages each kind of bond's median. The formation energy is from the elements' crystals and molecules, whose runs had their own cutoff and k-meshes, with no correction. The electrons' responses are plain r²SCAN's. The spectrum is of independent electrons on a finer mesh, with the empty bands raised by HSE06's shift. Tauc's line is fitted where α is 30,000 to 200,000 per cm, and no gap is given where it ends well below the cells' lowest transitions. The index is at 633 nm, from ε∞ in a finite field, with that spectrum's dispersion.", "check_against_measurements": {"summary": "Against measurements on dense films and bulk glasses of oxides and oxynitrides, this method's mean error, and its root-mean-square error in a change, were: density 1% low and 5% (45 cases); Young's modulus 18% low and 21% (29 cases); index 1% high and 3% (34 cases); dielectric constant κ 3% low and 37% (76 cases); Tauc gap 13% low and 23% (31 cases, and 1 with no value). Over amorphous materials of all sorts, they were 1% high and 2% for 50 bond lengths, and 1% high and 13% for 53 coordination numbers. No formation energy or thermal conductivity was compared.", "properties": {"density": {"bar": "met", "least_change_taken_as_resolved": "12%"}, "Young's modulus": {"bar": "missed, with an error in a change of 21% (23% among films), against a bar of 11% and 64% for predicting no change", "least_change_taken_as_resolved": "26%"}, "refractive index": {"bar": "missed, with an error in a change of 4.1% among films, against a bar of 3.5% and 19% for predicting no change", "least_change_taken_as_resolved": "7%"}, "dielectric constant κ": {"bar": "missed, with an error in a change of 37% (45% among films), against a bar of 15% and 90% for predicting no change", "least_change_taken_as_resolved": "45%"}, "Tauc gap": {"bar": "missed, with an error in a change of 23%, against a bar of 9% and 39% for predicting no change", "least_change_taken_as_resolved": "26%"}, "mean bond length": {"bar": "missed, with an error in a change of 2.7% among films, against a bar of 2% and 22% for predicting no change", "least_change_taken_as_resolved": "4%"}, "mean coordination number": {"bar": "missed, with an error in a change of 13% (15% among films), against a bar of 10% and 69% for predicting no change", "least_change_taken_as_resolved": "17%"}}}, "atoms_in_the_cell": {"Al": 8, "N": 42, "O": 17, "Si": 34}, "density_g_per_cm3": 2.934, "youngs_modulus_gpa": 201.355, "mean_coordination": 3.976, "mean_bond_length_angstrom": 1.745, "formation_energy_ev_per_atom": -1.598, "static_dielectric_constant": 8.465, "refractive_index": 1.909, "tauc_gap_ev": 4.295, "bulk_modulus_gpa": 130.757, "shear_modulus_gpa": 80.973, "electronic_dielectric_constant": 3.552, "hse06_gap_between_levels_at_gamma_ev": 4.521, "failures": [], "structure_from_the_learned_potential": {"cubic_cell_side_angstrom": 10.479, "positions_angstrom": {"Al": [[7.987, 6.051, 6.615], [10.248, 4.381, 8.165], [7.699, 7.939, 9.313], [5.961, 6.595, 4.447], [5.228, 10.09, 1.751], [0.302, 8.137, 3.557], [8.341, 5.818, 1.0], [3.498, 10.049, 7.653]], "N": [[8.553, 1.818, 8.3], [3.984, 8.688, 1.575], [3.796, 3.792, 7.157], [10.082, 5.603, 6.469], [1.534, 4.255, 4.704], [3.594, 2.116, 5.447], [3.087, 10.087, 9.635], [7.347, 6.333, 10.126], [1.137, 3.069, 7.141], [2.691, 7.218, 10.031], [9.441, 1.049, 3.181], [1.034, 8.01, 7.427], [5.235, 4.742, 4.212], [9.638, 0.877, 0.539], [6.351, 2.887, 6.524], [6.371, 3.581, 9.307], [0.197, 3.281, 2.077], [6.636, 7.687, 6.028], [1.506, 1.533, 3.986], [3.038, 3.326, 2.568], [5.666, 5.95, 7.828], [0.475, 5.984, 8.827], [0.302, 9.477, 4.899], [0.796, 1.211, 9.167], [4.2, 0.886, 2.735], [4.096, 8.484, 6.925], [10.006, 3.532, 9.87], [7.445, 7.296, 3.336], [8.15, 4.645, 7.901], [4.206, 4.933, 9.866], [10.038, 6.401, 3.9], [7.998, 4.835, 2.455], [5.558, 3.786, 1.642], [7.776, 9.937, 4.35], [4.411, 7.597, 4.156], [4.555, 1.079, 7.965], [3.724, 5.944, 2.015], [4.075, 2.229, 0.056], [7.57, 5.208, 5.072], [1.923, 0.159, 6.925], [7.092, 2.568, 3.9], [9.278, 1.363, 5.593]], "O": [[5.407, 9.984, 5.258], [9.893, 10.038, 7.452], [5.552, 0.081, 0.072], [1.83, 4.72, 0.441], [9.473, 8.905, 2.286], [3.032, 9.874, 4.669], [6.183, 8.47, 8.664], [2.016, 1.179, 1.164], [10.041, 5.815, 0.97], [0.872, 9.415, 0.409], [7.376, 10.281, 6.938], [8.671, 7.372, 7.784], [7.989, 2.487, 1.396], [8.823, 8.877, 10.183], [1.868, 7.751, 2.976], [2.952, 6.088, 7.659], [6.864, 9.562, 1.926]], "Si": [[5.547, 7.666, 7.421], [8.367, 5.909, 3.691], [7.088, 3.425, 2.356], [10.225, 6.895, 7.62], [4.163, 5.12, 8.127], [4.186, 8.879, 5.223], [4.519, 0.857, 9.646], [3.197, 0.957, 4.19], [8.135, 1.204, 4.265], [2.479, 3.403, 6.054], [6.508, 3.806, 4.988], [0.062, 0.683, 4.451], [1.592, 0.325, 10.355], [5.11, 3.591, 10.466], [6.867, 9.396, 5.671], [1.869, 6.892, 8.533], [0.272, 4.395, 0.688], [4.367, 4.478, 2.751], [3.456, 7.502, 2.756], [1.358, 1.529, 7.657], [3.096, 5.707, 0.425], [9.499, 2.0, 1.83], [1.478, 3.14, 3.26], [0.324, 5.399, 4.995], [3.234, 8.667, 0.134], [9.727, 9.642, 0.737], [9.73, 1.886, 9.609], [7.819, 8.902, 2.989], [8.759, 0.636, 7.052], [3.424, 1.926, 1.631], [6.857, 5.242, 8.973], [7.375, 3.079, 7.956], [0.707, 9.469, 6.584], [4.698, 2.351, 6.797]]}}, "structure_relaxed_by_dft": {"cubic_cell_side_angstrom": 10.476, "positions_angstrom": {"Al": [[7.978, 6.049, 6.619], [10.254, 4.377, 8.156], [7.69, 7.933, 9.316], [5.966, 6.59, 4.451], [5.233, 10.1, 1.764], [0.309, 8.139, 3.547], [8.35, 5.802, 0.98], [3.499, 10.044, 7.644]], "N": [[8.556, 1.817, 8.303], [4.013, 8.68, 1.574], [3.8, 3.784, 7.152], [10.073, 5.599, 6.467], [1.539, 4.255, 4.708], [3.588, 2.105, 5.449], [3.092, 10.074, 9.626], [7.335, 6.319, 10.12], [1.133, 3.075, 7.148], [2.71, 7.223, 10.022], [9.434, 1.06, 3.18], [1.034, 8.004, 7.409], [5.23, 4.748, 4.209], [9.626, 0.874, 0.54], [6.353, 2.882, 6.515], [6.366, 3.571, 9.299], [0.203, 3.283, 2.074], [6.637, 7.685, 6.033], [1.505, 1.534, 3.984], [3.036, 3.326, 2.561], [5.661, 5.94, 7.817], [0.473, 5.989, 8.83], [0.297, 9.475, 4.894], [0.806, 1.211, 9.174], [4.204, 0.893, 2.741], [4.087, 8.471, 6.922], [10.013, 3.535, 9.87], [7.442, 7.308, 3.345], [8.147, 4.633, 7.894], [4.208, 4.923, 9.859], [10.038, 6.41, 3.905], [7.99, 4.849, 2.452], [5.555, 3.787, 1.638], [7.77, 9.941, 4.359], [4.41, 7.586, 4.159], [4.558, 1.074, 7.959], [3.73, 5.943, 2.008], [4.067, 2.227, 0.053], [7.563, 5.217, 5.072], [1.924, 0.162, 6.929], [7.087, 2.578, 3.892], [9.269, 1.363, 5.592]], "O": [[5.393, 9.975, 5.264], [9.894, 10.039, 7.446], [5.537, 0.076, 0.071], [1.837, 4.727, 0.434], [9.47, 8.911, 2.297], [3.026, 9.866, 4.661], [6.166, 8.454, 8.674], [2.024, 1.15, 1.166], [10.049, 5.824, 0.971], [0.85, 9.401, 0.412], [7.363, 10.293, 6.935], [8.659, 7.367, 7.786], [7.989, 2.5, 1.384], [8.803, 8.864, 10.198], [1.879, 7.756, 2.97], [2.942, 6.078, 7.66], [6.876, 9.589, 1.933]], "Si": [[5.538, 7.658, 7.42], [8.364, 5.919, 3.69], [7.087, 3.434, 2.349], [10.221, 6.892, 7.618], [4.158, 5.113, 8.125], [4.172, 8.866, 5.222], [4.511, 0.86, 9.638], [3.194, 0.952, 4.188], [8.126, 1.21, 4.264], [2.476, 3.398, 6.055], [6.503, 3.81, 4.985], [0.059, 0.685, 4.446], [1.588, 0.301, 10.353], [5.107, 3.583, 10.461], [6.861, 9.394, 5.674], [1.865, 6.897, 8.531], [0.282, 4.396, 0.687], [4.364, 4.476, 2.747], [3.466, 7.498, 2.749], [1.354, 1.53, 7.661], [3.105, 5.709, 0.417], [9.496, 2.007, 1.827], [1.479, 3.144, 3.263], [0.333, 5.409, 4.998], [3.307, 8.653, 0.114], [9.711, 9.641, 0.745], [9.734, 1.888, 9.612], [7.816, 8.908, 3.001], [8.754, 0.639, 7.053], [3.42, 1.922, 1.631], [6.853, 5.232, 8.963], [7.372, 3.071, 7.953], [0.712, 9.469, 6.578], [4.702, 2.342, 6.789]]}}, "run_times": ["melt and quench on the learned potential PET-MAD-S 1.6 (with VASP's single points, to correct its pressure), 6 runs (99 to 101 atoms): 2,594 to 6,367 s each on 4 vCPUs (AMD EPYC, Intel Xeon).", "r²SCAN+rVV10 relaxation in VASP, 6 runs (99 to 101 atoms): 136 to 320 s each on 16 vCPUs (AMD EPYC, Intel Xeon).", "r²SCAN response to a field in VASP, 4 runs (99 to 101 atoms): 348 to 552 s each on 16 vCPUs (Intel Xeon).", "r²SCAN+rVV10 force constants in VASP, 4 runs (99 to 101 atoms): 296 to 476 s each on 16 vCPUs (AMD EPYC, Intel Xeon).", "r²SCAN+rVV10 elastic constants in VASP, 6 runs (99 to 101 atoms): 461 to 854 s each on 16 vCPUs (AMD EPYC, Intel Xeon).", "HSE06 levels in VASP, 4 runs (99 to 101 atoms): 78 to 122 s each on 16 vCPUs (Intel Xeon).", "r²SCAN optical spectrum in VASP, 4 runs (99 to 101 atoms): 352 to 514 s each on 16 vCPUs (Intel Xeon)."]}